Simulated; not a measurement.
{"formula": "Mg3(BO3)F3", "space_group": "P6_3/m", "property": "point defect", "of": {"defect": "interstitial H"}, "method": {"name": "r²SCAN supercell at one k-point, searched from several starting structures in PBEsol, corrected for its size, and set against HSE06's band edges", "program": "VASP 6.6.1, with our DFT code for the band edges and the permittivity, and pydefect 0.10.1 for the correction", "known_error": "Hydrogen's levels were 0.07 eV from measured ones on average in eight semiconductors, though in wide gaps it came out deep where a shallow state is also seen; formation energies were 0.5 eV off for Schottky and Frenkel pairs, nearly all in halides, and a like calculation of neutral oxygen vacancies was 0.8 eV off."}, "notes": ["Charges from +1 to −1 were calculated, in a supercell of 120 atoms whose images lie 10.8 Å apart. There, at one mean-value k-point, away from Γ, VASP relaxed eleven defect structures with PBEsol, and then, with r²SCAN, the best at each charge that the defect held. A relaxation stops, often at its first step in the second functional, once it is predicted to gain under 4 meV more in the first or 8 meV in the second, and that gain is counted. One that runs out of steps may have up to 50 meV left. The size correction (after Kumagai and Oba) uses a static permittivity of 5.3 to 5.6 by axis.", "Only its likeliest places were calculated, so a lower one may have been missed. Only the nearest neighbours are listed, so longer bonds may be left out. HSE06 often makes so wide a gap too narrow, by a few tenths of an eV or, in the widest, by over 2 eV, so levels may lie further from one edge or both than is given, and one just inside the true gap may be missed. The edges' error also passes into the formation energies of charged states, and of those with a shallow or localised carrier.", "The remaining notes are on the crystal's structure and ground state.", "The gap in r²SCAN is typically 20 to 30% too narrow, by our tests."], "values": {"host_band_gap_eV": 7.59, "stable_charges": [1, -1], "transition_levels": [{"charges": "+1/-1", "above_valence_band_eV": 4.16, "below_conduction_band_eV": 3.43}], "formation_energy_with_fermi_level_at_valence_band_top_eV": {"+1": -1.61, "-1": 6.72}, "formation_energy_with_fermi_level_in_mid_gap_eV": 2.18, "growth_for_these_energies": {"favours_the_defect": "most", "chemical_potentials_from_elements_at_0_K_eV": {"H": -0.71}, "in_equilibrium_with": ["H₂ gas at 1000 K and 1 bar"]}}, "structure": {"cell": {"a": 8.806, "c": 3.088}, "sites": [["Mg", "6h", 0.367, 0.0299, 0.25], ["B", "2c", "1/3", "2/3", 0.25], ["O", "6h", 0.1545, 0.6042, 0.25], ["F", "6h", 0.3, 0.2101, 0.25]], "relaxed_in": "r²SCAN", "starting_structure": "a calculated one from the Materials Project"}, "ground_state": {"method": "r²SCAN", "program": "our DFT code", "energy_above_hull_meV_per_atom": 0, "magnetic_order": "none"}, "notes_on_the_results": {"notes": ["Aligned by the mean electrostatic potential, HSE06's valence-band top lies 0.94 eV below r²SCAN's, and its conduction-band bottom 0.24 eV above r²SCAN's, whose gap is 6.41 eV with the supercell's settings. Unless it is said below, a deep level stays put while those edges move, so its depth changes by that edge's shift.", "The level (+1/−1) takes more than one electron at once (negative U), and there the charge 0 lies 1.02 eV higher.", "At a charge of +1, it has 1 O at 0.98 Å. At a charge of −1, it has 2 B at 1.33 Å.", "With the Fermi level at the valence-band top, the formation energy is 3.58 eV at a charge of 0. By these runs that charge is never stable.", "H₂ is taken as no richer than at 1000 K and 1 bar, and all else is at 0 K. Steam and hydrogen's other gaseous compounds are counted only as solids at 0 K, so in a crystal that hydrogen reduces easily the true formation energy is higher. With the Fermi level less than 1.61 eV above the valence-band top, or less than 0.87 eV below the conduction-band bottom, its energy is below zero, so it would form until it had pushed the Fermi level back."]}, "run_times": {"this_property": ["Our DFT code, r²SCAN single point (20 atoms, 72 k-points): 12 s on 4 vCPUs (Intel Xeon).", "Our DFT code, HSE06 single point with band energies (20 atoms, 54 k-points, bands at 1 k-point): 32 s on 16 vCPUs (AMD EPYC).", "Our DFT code, r²SCAN single point with band energies (20 atoms, 160 k-points, bands at 4 k-points): 13 s on 4 vCPUs (Intel Xeon).", "Our DFT code, r²SCAN DFPT Γ-point phonons, permittivity and Born charges with their ground state (20 atoms, 72 k-points, further k-points of its own for the field's response): 29 s on 16 vCPUs (AMD EPYC).", "pydefect, finite-size charge corrections, 11 runs: 2 to 3 s each on 4 vCPUs (AMD EPYC), summing to 28 s.", "Its runs, timed or not, include those on the perfect crystal, and any on an element, but not those behind its hull of competing phases."]}}